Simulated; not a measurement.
{"series": "PtCl2(CO)2* → PtCl2(CO)* + CO* on PtSi(011)", "what_changes": "the layer that covers the face", "about": "These values are gathered from the members' own records, and the series may have further members that aren't given here. A pair of members is compared in the methods that have both. The methods disagree on it if two put it in opposite orders, each by more than any stated margin, and it's otherwise too close to tell if one is within that margin. Signs are counted likewise. A percentage is null where the mean size is within the margin. Agreement between methods doesn't show that they're right.", "quantities": [{"quantity": "the top above the free molecule, in eV", "methods_and_checks": ["Plane-wave PAW DFT. rev-vdW-DF2 made the structures and vibrations, from starts that learned potentials proposed, and r²SCAN+rVV10, optB88-vdW and RPBE are single points on those structures. optB88-vdW is close kin to rev-vdW-DF2, so their agreement shows little. RPBE has no dispersion, so it binds large fragments too weakly, to the slab and to each other. A star marks what is adsorbed. Energies are electronic, with no zero-point energy unless they say so. PET-MAD ran with D3 dispersion. A covered cell keeps its whole layer, and no barrier to getting through that is counted. Against 15 barriers of small molecules on Ru, Rh, Ir and NiAl, derived from measurements (three are those of functionals that match molecular beams, one of them RPBE), the mean absolute error was 0.41 eV (46% of the mean size) in rev-vdW-DF2, 0.50 (55%) in r²SCAN+rVV10, 0.35 (39%) in optB88-vdW and 0.16 (18%) in RPBE. On average rev-vdW-DF2 put the 7 from the gas 0.56 eV (77%) too low, the 5 splittings on the surface 0.29 eV (31%) too low and the 3 recombinations 0.28 eV (22%) too high. In rev-vdW-DF2, 29 differences between them of over 0.2 eV (0.87 on average) were 58% off, and 86% had the right sign. So rev-vdW-DF2 missed our pass mark (0.2 eV and 25%, with differences under 50% off and 85% right in sign). RPBE met it. Trends between faces are barely tested. No measured case had a halogen, a precursor or a large ligand, or was on Mo or a silicide. That check is of clean faces. Among spectators only two values were checked, water's binding among O on Ru and CO's barrier to burning among O on Rh (with 0.44 of a layer, against the measured 0.5), and the mean absolute error was 0.18 eV (20% of the mean size) in rev-vdW-DF2, 0.33 (37%) in r²SCAN+rVV10, 0.18 (21%) in optB88-vdW and 0.27 (30%) in RPBE. These are too few for a pass."], "members": [{"member": "none", "note": "On the lowest proposed path DFT couldn't converge this step's saddle, so the barrier is only an estimate, which may be too high or too low.", "r²SCAN+rVV10": -2.0, "optB88-vdW": -1.72, "RPBE": -0.28}, {"member": "H*, 4 in the cell, or 2.5 a nm²", "note": "Its own record lists doubts.", "r²SCAN+rVV10": -1.89, "optB88-vdW": -1.57, "RPBE": 0.03}, {"member": "CH3*, 6 in the cell, or 3.8 a nm²", "note": "On the lowest proposed path DFT couldn't converge this step's saddle, so the barrier is only an estimate, which may be too high or too low. Its own record lists doubts.", "r²SCAN+rVV10": -1.92, "optB88-vdW": -1.6, "RPBE": 0.34}, {"member": "N(CH3)2*, 6 in the cell, or 3.8 a nm²", "note": "The reactants are still whole on both sides of this saddle, so it only changes how they're bound. Its own record lists doubts.", "rev-vdW-DF2": -0.44, "r²SCAN+rVV10": -0.86, "optB88-vdW": -0.66, "RPBE": 1.88}, {"member": "Cl*, 9 in the cell, or 5.7 a nm²", "note": "Its own record lists doubts. ", "rev-vdW-DF2": 0.77, "r²SCAN+rVV10": 0.75, "optB88-vdW": 0.55, "RPBE": 3.28}, {"member": "I*, 9 in the cell, or 5.7 a nm²", "note": "On the lowest proposed path DFT couldn't converge this step's saddle, so the barrier is only an estimate, which may be too high or too low. Its own record lists doubts. ", "rev-vdW-DF2": 0.83, "r²SCAN+rVV10": 0.82, "optB88-vdW": 0.65, "RPBE": 2.95}, {"member": "Si*, 25 in the cell, or 15.8 a nm²", "note": "On the lowest proposed path DFT couldn't converge this step's saddle, so the barrier is only an estimate, which may be too high or too low. Its own record lists doubts.", "rev-vdW-DF2": -1.01, "r²SCAN+rVV10": -0.99, "optB88-vdW": -1.21, "RPBE": 0.33}, {"member": "Pt*, 28 in the cell, or 17.7 a nm²", "note": "Its own record lists doubts.", "rev-vdW-DF2": -2.69, "r²SCAN+rVV10": -2.97, "optB88-vdW": -2.77, "RPBE": -1.16}]}]}